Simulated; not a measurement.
{"formula": "HfTi2Nb2", "space_group": "P2_1/m", "property": "plasma frequency and Fermi velocity", "method": {"name": "r²SCAN", "program": "The DFT code and BoltzTraP2 26.3.1", "known_error": "In our tests on 28 metals, its plasma frequencies missed the measured ones by 13% in the median and were mostly too high, most of all in the magnets Fe and FeSn, at 1.7 and 2.6 times the measured."}, "notes": ["BoltzTraP2 interpolated the bands from 6398 irreducible k-points. The sums over the Fermi surface are at 300 K, without spin–orbit coupling. The plasma frequency is Drude's, unscreened. All electrons are taken to have one mean free path λ, which isn't calculated. Correlations that make electrons heavier are left out."], "values": {"plasma_frequency_eV": 2.4, "rms_fermi_velocity_1e5_m_per_s": 2.15, "resistivity_times_mean_free_path_1e-16_ohm_m2": 20.1, "lowest_plasma_frequency_eV": 2.11, "highest_plasma_frequency_eV": 2.71, "resistivity_times_mean_free_path_along_best_axis_1e-16_ohm_m2": 16.6, "resistivity_times_mean_free_path_along_worst_axis_1e-16_ohm_m2": 24.6}, "structure": {"cell": {"a": 5.462, "b": 4.857, "c": 7.181, "beta": 102.9}, "sites": [["Hf", "2e", 0.2223, 0.25, 0.2465], ["Ti", "2e", 0.0881, 0.25, 0.8212], ["Ti", "2e", 0.8026, 0.25, 0.4337], ["Nb", "2e", 0.4952, 0.25, 0.6608], ["Nb", "2e", 0.6485, 0.25, 0.0412]], "relaxed_in": "r²SCAN", "starting_structure": "a calculated one from the Alexandria database"}, "ground_state": {"method": "r²SCAN", "program": "dft", "energy_above_hull_meV_per_atom": 87, "magnetic_order": "none"}, "notes_on_the_results": {"notes": ["The plasma frequency is 2.71 eV at 6° from the normal to the ab plane, 2.34 along b and 2.11 at 6° from a, with a root mean square of 2.40. On their own k-mesh, these sums have 0.88 states per eV and atom at the Fermi level.", "The resistivity times λ is 16.6 × 10⁻¹⁶ Ω m² at 5° from c, 20.9 along b and 24.6 at 5° from the normal to the bc plane, with a harmonic mean of 20.1."]}, "run_times": {"this_property": ["r²SCAN single point with band energies, 14 runs (10 atoms, 240 k-points): from 9 s (bands at 124 k-points) to 69 s (bands at 1,110 k-points) on 16 vCPUs, summing to 8.1 min.", "BoltzTraP2, band interpolation and Boltzmann transport, 4 runs (10 atoms): from 4 s (11 bands, 124 irreducible k-points) to 34 s (12 bands, 2,220 irreducible k-points) on 4 vCPUs (AMD EPYC), summing to 49 s.", "BoltzTraP2, band interpolation and Boltzmann transport (10 atoms, 12 bands, 6,398 irreducible k-points): 1.8 min on 32 vCPUs (AMD EPYC).", "Together these used 3.2 vCPU-hours."]}}